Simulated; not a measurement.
{"material": "amorphous Ni₆₃Ir₂₈P₉", "nominal_atomic_percent": {"Ir": 28.0, "Ni": 63.0, "P": 9.0}, "how_its_cells_were_made": "The learned potential PET-MAD-S 1.6 cooled 6 melts of about 100 atoms (starting temperature 1800 to 2200 K) at 20 to 24 K/ps, with its pressure corrected to DFT's, to 45% of their starting temperature, and then to 300 K in a few ps. VASP, in r²SCAN at one k-point, without spin, then relaxed each glass's atoms and volume at 0 K. So fast a quench leaves more disorder than a real glass has, and the composition may really crystallise or unmix.", "cell": "Number 3 of 6. One cell's values scatter about the glass's.", "atoms_in_the_cell": {"Ir": 27, "Ni": 61, "P": 9}, "structure": {"method": "A learned potential's quench, relaxed in r²SCAN by VASP.", "cubic_cell_side_angstrom": 10.479, "positions_angstrom": {"Ir": [[9.89, 5.57, 8.3], [2.48, 0.26, 1.6], [6.79, 1.63, 4.19], [4.61, 0.17, 3.3], [2.78, 4.55, 5.74], [10.41, 6.28, 5.59], [2.56, 1.9, 3.83], [4.3, 8.8, 1.42], [4.14, 9.21, 6.83], [6.24, 5.37, 6.54], [3.91, 6.91, 9.78], [8.14, 6.87, 6.95], [5.84, 7.16, 2.9], [8.52, 1.21, 8.61], [0.22, 8.93, 5.05], [7.11, 9.27, 3.64], [8.03, 7.84, 1.38], [3.26, 4.55, 0.38], [1.77, 10.38, 9.53], [6.91, 4.28, 4.32], [1.38, 2.84, 1.77], [1.39, 6.21, 9.86], [4.0, 6.51, 7.1], [3.06, 4.38, 3.16], [1.56, 8.51, 2.84], [6.07, 10.35, 8.54], [2.48, 10.11, 4.81]], "Ni": [[2.23, 8.11, 8.38], [0.64, 1.41, 5.34], [2.68, 2.12, 6.31], [1.77, 10.12, 7.08], [9.13, 2.17, 6.37], [5.95, 7.75, 7.97], [7.92, 6.84, 4.34], [7.08, 1.39, 0.12], [0.86, 1.78, 8.0], [6.07, 2.31, 8.6], [5.71, 3.41, 0.39], [8.35, 8.84, 5.72], [7.68, 5.51, 2.2], [8.68, 4.5, 6.23], [8.79, 3.2, 10.42], [8.1, 9.02, 8.13], [5.33, 4.63, 2.45], [4.05, 9.33, 9.38], [1.3, 5.51, 1.78], [2.01, 6.38, 4.09], [9.7, 7.87, 9.73], [9.86, 10.41, 6.87], [3.53, 6.57, 2.0], [4.55, 3.57, 7.14], [5.36, 5.06, 8.95], [2.13, 8.34, 0.39], [2.41, 3.79, 8.27], [0.66, 3.84, 9.96], [5.81, 6.19, 0.67], [10.02, 6.69, 3.06], [5.92, 7.75, 5.48], [7.64, 4.16, 8.43], [7.54, 3.06, 2.08], [3.82, 8.13, 4.02], [0.56, 3.76, 6.59], [1.64, 5.95, 7.41], [6.39, 9.98, 1.43], [8.29, 9.81, 10.38], [9.43, 5.7, 0.36], [0.39, 0.63, 3.0], [2.21, 7.8, 5.95], [3.64, 1.1, 8.29], [9.77, 4.26, 2.17], [2.48, 2.13, 10.18], [6.81, 2.9, 6.41], [0.08, 9.68, 0.91], [9.48, 9.03, 2.99], [7.36, 0.45, 6.45], [3.98, 2.46, 1.83], [10.46, 1.46, 10.41], [0.83, 3.94, 4.18], [4.66, 0.85, 0.11], [5.06, 1.23, 6.4], [9.01, 0.36, 4.61], [4.66, 5.77, 4.58], [6.14, 8.4, 10.22], [8.37, 0.56, 2.21], [4.65, 3.06, 4.72], [9.12, 2.72, 4.04], [10.45, 8.12, 7.43], [7.6, 6.64, 9.38]], "P": [[9.66, 2.16, 1.81], [5.95, 1.62, 1.96], [9.7, 3.24, 8.32], [7.36, 4.81, 0.07], [0.18, 7.44, 1.15], [4.2, 3.08, 9.28], [9.18, 4.94, 4.12], [10.09, 9.93, 9.0], [5.66, 10.0, 5.27]]}}, "density": {"method": "The volume that VASP's r²SCAN gave after the learned potential's quench.", "known_error": "Against 31 measured amorphous metals it was 3% high on average, and its root-mean-square error in a change was 9%.", "g_per_cm3": 13.1}, "resistivity": {"method": "Calculated by the Kubo–Greenwood formula, in r²SCAN without spin, by our plane-wave PAW DFT code, at 500 eV on a shifted 3×3×3 mesh. The formula's delta function is broadened to a half-width of 0.1 eV at 1/e of its height. The conductivity is averaged over the axes. The structure is VASP's relaxed one, with no thermal motion, so the temperature enters only by the Fermi function. Spin–orbit coupling, localisation beyond the cell, and a real sample's impurities, voids and surfaces are left out.", "known_error": "It narrowly missed our bar on 93 measured amorphous metals with under 40% of Mn, Fe and Co. It was about 10% low on average, and the root-mean-square error of the logarithm was 26% (32% among films), against 53% for one constant. By a split made afterwards, the 71 that are based on transition metals give 21% against 28%, with 83% of clearly different pairs in the right order, where our bar is 85%. All ten that measure over 300 µΩ cm came out at 0.4 to 0.7 of that. Only one of the 93 held nitrogen, and none was a boride or phosphide of an early transition metal.", "at_300_k_microohm_cm": 107.0, "at_other_broadenings_microohm_cm": {"0.05 eV": 111.0, "0.2 eV": 102.0, "0.4 eV": 100.0}, "notes_on_the_results": {"cautions": ["Among the checked alloys that were calculated at 100 to 200 µΩ cm, one constant did as well as this method (22%), so a small difference from another such alloy may not be real."]}}, "density_of_states": {"method": "Our sums over the same levels, in r²SCAN without spin, by our plane-wave PAW DFT code, each broadened by exp(−x²/s²) with s = 0.15 eV, and counting both spins.", "known_error": "It wasn't checked against measurements. A measured Sommerfeld coefficient is larger than the bare one, by the electrons' coupling to vibrations and spins.", "at_the_fermi_level_per_ev_and_atom": 1.3}, "run_times": ["r²SCAN ground state and Kubo–Greenwood sums in our DFT code (97 atoms): 192 s on 16 vCPUs (AMD EPYC)."]}